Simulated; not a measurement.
{"material": "amorphous Ti₀.₇Hf₀.₃O₂ on InGaAs₂", "family": "amorphous insulators on silicon, germanium and other cubic channels", "design": {"channel": "InGaAs2", "host": "Ti", "guest": "Hf", "share": 0.3, "nitrogen": 0}, "what": "one periodic stack of amorphous Ti₀.₇Hf₀.₃O₂ and InGaAs₂(001), with two interfaces", "formula": "Ga24Hf14In24Ti33As40O106", "method": "A stack is periodic, with two abrupt interfaces on InGaAs₂(001), and has no native oxide, interlayer, hydrogen or fixed charge. Both of the channel's faces end in Ga and In. The insulator has just enough extra anions to take the electrons of the faces' cut bonds. The channel is an unstrained, ordered cell of eight atoms, and not a random alloy. The insulator was melted and quenched between the faces by the learned potential PET-MAD, with every mass set to 25 u, under restraints that keep the channel whole, its back bonds free of anions, the anions apart and the film unpolarised. Then r²SCAN relaxed it for up to about eight steps at one k-point, with the channel's inner planes held, and lined up the two sides by the potentials at their atoms. The insulator's edges are medians over 6 cells of the glass alone, which PET-MAD quenched and r²SCAN relaxed. They are from PBE0 with 1/ε∞ of exact exchange, in one snapshot of PET-MAD's zero-point and 300 K vibrations. The channel's edges are HSE06's at r²SCAN's lattice, with the valence edge raised as spin–orbit coupling raises r²SCAN's. The code is our DFT code, but for the channel's lattice and spin–orbit shift and the glass's ε∞, which are VASP's.", "check_against_measurements": {"summary": "This method failed its check, against internal photoemission from one group on 12 channels and photoemission from seven groups on silicon. Between channels, a change in the insulator's conduction edge over the channel's valence edge was 0.68 eV off (root mean square), where 0.5 was allowed and predicting no change gives 0.70. A change of insulator was 0.69 eV off for electrons, against 0.64, and 0.87 for holes, against 0.92. Without silica, both were about twice as far off as predicting no change. Against internal photoemission, the conduction edges of insulators other than silica lay 0.5 eV too low on silicon, on average, and 0.5 eV too high on germanium. Barriers for holes were 0.7 eV too high on average, and Al₂O₃'s and HfO₂'s on silicon 0.9 to 2.3 eV too high. Nine of the alloy channels weren't compared, SiGe among them. The channel's gap, which the barrier for electrons subtracts, is unchecked, as are the density, the permittivity and the bonds.", "properties": {}}, "caveats": ["The potential feels no long-range field, and it sets where the ions near the interface end up, and so the interface's dipole. Melting eight pairs again in r²SCAN moved their mean barriers by up to 0.7 eV, and the standard errors leave that out.", "A stack has a gap if r²SCAN gives it over 0.3 eV at its one k-point. The others are averaged in, and the mean is unsound if they are the majority.", "By our own rule, a cell is partly crystallised if its cations' strongest Bragg peak is over half a perfect crystal's. Glassy ones have 0.15 to 0.4 of it, and some lie between.", "The hybrid's gaps of these glasses can miss those of real films by about 2 eV either way. Silica's is 9.9 eV against a measured 8.9 (Afanas'ev and Stesmans, 2000)."], "this_stack": {"electron_barrier_ev": 1.524, "hole_barrier_ev": 2.871, "r2scan_gap_at_one_k_point_ev": 1.341}, "mean_of_all_stacks": {"electron_barrier_ev": 1.657, "hole_barrier_ev": 2.739, "percent_with_a_gap": 100.0}, "partly_crystallised": false, "strongest_bragg_peak_of_the_cations": 0.195, "mean_atom_of_the_channel_faces": {"bonds_to_insulator_anions": 2.25, "bonds_to_insulator_cations": 0.188, "bonds_along_the_face": 0.0, "share_with_under_four_bonds": 0.0}, "largest_force_left_ev_angstrom": 0.987, "quench_ps": 13.8, "structure_from_learned_potential": {"lattice_angstrom": [[11.782, 0.0, 0.0], [0.0, 11.782, 0.0], [0.0, 0.0, 31.391]], "sites_fractional": [["Ga", 0.0114, 0.0165, 0.4646], ["In", 0.2246, 0.2288, 0.4609], ["Ga", 0.0204, 0.4932, 0.4579], ["In", 0.208, 0.7237, 0.4792], ["Ga", 0.532, 0.0102, 0.4682], ["In", 0.7206, 0.244, 0.4705], ["Ga", 0.504, 0.5172, 0.4815], ["In", 0.7389, 0.7442, 0.4654], ["As", 0.1234, 0.3698, 0.4109], ["As", 0.3877, 0.1188, 0.4242], ["As", 0.1145, 0.8699, 0.4246], ["As", 0.3859, 0.6427, 0.4307], ["As", 0.603, 0.3878, 0.426], ["As", 0.8836, 0.1417, 0.4238], ["As", 0.6228, 0.8796, 0.4181], ["As", 0.8909, 0.6274, 0.4228], ["Ga", 0.9959, 0.248, 0.372], ["In", 0.2511, 0.9969, 0.3765], ["Ga", 0.0008, 0.7517, 0.3747], ["In", 0.2665, 0.5143, 0.3768], ["Ga", 0.4987, 0.2538, 0.3777], ["In", 0.7594, 0.0091, 0.375], ["Ga", 0.4973, 0.7523, 0.3766], ["In", 0.7473, 0.4983, 0.3774], ["As", 0.1151, 0.125, 0.3284], ["As", 0.385, 0.375, 0.3284], ["As", 0.1151, 0.625, 0.3284], ["As", 0.385, 0.875, 0.3284], ["As", 0.6151, 0.125, 0.3284], ["As", 0.885, 0.375, 0.3284], ["As", 0.6151, 0.625, 0.3284], ["As", 0.885, 0.875, 0.3284], ["Ga", 0.0, 0.0, 0.2815], ["In", 0.25, 0.25, 0.2815], ["Ga", 0.0, 0.5, 0.2815], ["In", 0.25, 0.75, 0.2815], ["Ga", 0.5, 0.0, 0.2815], ["In", 0.75, 0.25, 0.2815], ["Ga", 0.5, 0.5, 0.2815], ["In", 0.75, 0.75, 0.2815], ["As", 0.1151, 0.375, 0.2346], ["As", 0.385, 0.125, 0.2346], ["As", 0.1151, 0.875, 0.2346], ["As", 0.385, 0.625, 0.2346], ["As", 0.6151, 0.375, 0.2346], ["As", 0.885, 0.125, 0.2346], ["As", 0.6151, 0.875, 0.2346], ["As", 0.885, 0.625, 0.2346], ["Ga", 0.0, 0.25, 0.1877], ["In", 0.25, 0.0, 0.1877], ["Ga", 0.0, 0.75, 0.1877], ["In", 0.25, 0.5, 0.1877], ["Ga", 0.5, 0.25, 0.1877], ["In", 0.75, 0.0, 0.1877], ["Ga", 0.5, 0.75, 0.1877], ["In", 0.75, 0.5, 0.1877], ["As", 0.1151, 0.125, 0.1407], ["As", 0.385, 0.375, 0.1407], ["As", 0.1151, 0.625, 0.1407], ["As", 0.385, 0.875, 0.1407], ["As", 0.6151, 0.125, 0.1407], ["As", 0.885, 0.375, 0.1407], ["As", 0.6151, 0.625, 0.1407], ["As", 0.885, 0.875, 0.1407], ["Ga", 0.9982, 0.9986, 0.0922], ["In", 0.2489, 0.2566, 0.0912], ["Ga", 0.9982, 0.5058, 0.0934], ["In", 0.2408, 0.7613, 0.0914], ["Ga", 0.4949, 0.0048, 0.0949], ["In", 0.7497, 0.2478, 0.0918], ["Ga", 0.5001, 0.4965, 0.0926], ["In", 0.7592, 0.742, 0.0948], ["As", 0.1148, 0.3932, 0.0449], ["As", 0.3837, 0.1248, 0.0446], ["As", 0.1039, 0.8756, 0.0385], ["As", 0.3933, 0.6418, 0.0487], ["As", 0.6115, 0.3698, 0.0449], ["As", 0.8764, 0.1103, 0.0468], ["As", 0.6343, 0.8905, 0.0546], ["As", 0.8771, 0.6143, 0.0424], ["Ga", 0.9874, 0.2533, 0.0101], ["In", 0.2372, 0.0174, 0.9949], ["Ga", 0.9678, 0.7521, 0.9929], ["In", 0.2673, 0.5187, 0.0004], ["Ga", 0.5268, 0.2177, 0.9976], ["In", 0.7401, 0.9831, 0.9886], ["Ga", 0.5528, 0.7414, 0.0128], ["In", 0.745, 0.4813, 0.9918], ["Ti", 0.6232, 0.7532, 0.8362], ["Hf", 0.9869, 0.0841, 0.807], ["O", 0.1202, 0.1049, 0.4928], ["O", 0.3303, 0.8536, 0.8997], ["O", 0.9259, 0.7795, 0.8873], ["O", 0.966, 0.3183, 0.6806], ["O", 0.6085, 0.1001, 0.7966], ["Ti", 0.3708, 0.3433, 0.9306], ["O", 0.8049, 0.39, 0.7486], ["O", 0.1091, 0.8904, 0.6346], ["O", 0.7921, 0.2007, 0.6227], ["O", 0.5868, 0.6062, 0.8732], ["Ti", 0.4799, 0.8991, 0.5687], ["O", 0.9996, 0.4686, 0.8977], ["O", 0.8427, 0.5213, 0.6756], ["Ti", 0.9107, 0.9375, 0.9118], ["Hf", 0.7769, 0.2302, 0.9363], ["O", 0.5409, 0.2904, 0.741], ["O", 0.2745, 0.5486, 0.9268], ["Ti", 0.6794, 0.1187, 0.5996], ["Ti", 0.2335, 0.4469, 0.5216], ["Hf", 0.6565, 0.6421, 0.556], ["O", 0.2536, 0.2782, 0.7919], ["O", 0.4658, 0.5486, 0.636], ["O", 0.7503, 0.7741, 0.8044], ["Ti", 0.4303, 0.1878, 0.7204], ["Hf", 0.4421, 0.7096, 0.6471], ["O", 0.5327, 0.5128, 0.5446], ["O", 0.389, 0.3416, 0.6016], ["O", 0.9692, 0.8026, 0.7783], ["O", 0.9118, 0.9465, 0.5009], ["Hf", 0.9006, 0.3525, 0.8565], ["Ti", 0.1962, 0.845, 0.5846], ["Ti", 0.8232, 0.9246, 0.5451], ["O", 0.605, 0.1297, 0.4876], ["O", 0.4319, 0.8887, 0.6426], ["O", 0.1235, 0.9918, 0.5666], ["O", 0.7406, 0.2764, 0.8745], ["Ti", 0.9252, 0.6229, 0.9027], ["O", 0.3713, 0.3843, 0.9838], ["Ti", 0.7456, 0.8259, 0.6637], ["O", 0.1864, 0.2977, 0.523], ["O", 0.6405, 0.5463, 0.7296], ["O", 0.3575, 0.6818, 0.8436], ["O", 0.6857, 0.7947, 0.8876], ["Hf", 0.0989, 0.1624, 0.916], ["O", 0.7679, 0.7232, 0.72], ["Ti", 0.0098, 0.8007, 0.8353], ["O", 0.5368, 0.7505, 0.5846], ["O", 0.3154, 0.2841, 0.7062], ["O", 0.2614, 0.0855, 0.9293], ["O", 0.8383, 0.9143, 0.7001], ["O", 0.6, 0.8589, 0.7507], ["O", 0.8036, 0.7333, 0.6248], ["Ti", 0.4234, 0.1971, 0.6016], ["Ti", 0.9366, 0.2545, 0.6315], ["O", 0.2313, 0.5108, 0.5731], ["O", 0.6851, 0.527, 0.6053], ["O", 0.1416, 0.0381, 0.7824], ["Ti", 0.3101, 0.8512, 0.844], ["Ti", 0.4131, 0.5991, 0.8896], ["O", 0.7443, 0.3309, 0.5272], ["O", 0.2195, 0.4977, 0.666], ["O", 0.9567, 0.4038, 0.4983], ["Ti", 0.8313, 0.8408, 0.76], ["O", 0.9457, 0.2385, 0.9035], ["O", 0.7427, 0.7925, 0.5322], ["O", 0.9903, 0.1601, 0.7443], ["O", 0.3555, 0.8416, 0.7827], ["O", 0.464, 0.4427, 0.8991], ["O", 0.0485, 0.1789, 0.5946], ["O", 0.5325, 0.6502, 0.7858], ["O", 0.801, 0.4894, 0.8611], ["O", 0.1586, 0.8346, 0.8401], ["O", 0.5816, 0.2521, 0.5956], ["Ti", 0.3879, 0.1016, 0.8975], ["Hf", 0.3548, 0.6715, 0.7737], ["Ti", 0.5171, 0.0021, 0.6586], ["O", 0.4546, 0.2171, 0.9414], ["Ti", 0.0611, 0.5509, 0.791], ["O", 0.7609, 0.1662, 0.7237], ["O", 0.3754, 0.8961, 0.9838], ["O", 0.1147, 0.1561, 0.8483], ["O", 0.6302, 0.3753, 0.8112], ["Hf", 0.5375, 0.4336, 0.5994], ["O", 0.5076, 0.9165, 0.5143], ["O", 0.8674, 0.3207, 0.9793], ["O", 0.3649, 0.2443, 0.8675], ["O", 0.6816, 0.3875, 0.9378], ["O", 0.8276, 0.5731, 0.5495], ["O", 0.8764, 0.8612, 0.9658], ["O", 0.4331, 0.7074, 0.7132], ["Ti", 0.645, 0.6915, 0.9278], ["Ti", 0.1546, 0.4693, 0.901], ["O", 0.526, 0.8691, 0.8327], ["O", 0.2013, 0.3286, 0.9182], ["O", 0.6286, 0.6251, 0.9848], ["O", 0.9022, 0.9312, 0.5942], ["O", 0.6273, 0.6249, 0.4915], ["O", 0.1922, 0.6235, 0.7741], ["O", 0.519, 0.0464, 0.5934], ["Ti", 0.4505, 0.8703, 0.9377], ["O", 0.6731, 0.9799, 0.6428], ["Hf", 0.5306, 0.4561, 0.766], ["O", 0.4198, 0.4597, 0.8161], ["O", 0.1156, 0.4197, 0.7415], ["O", 0.1547, 0.7595, 0.541], ["Ti", 0.0236, 0.0039, 0.6169], ["O", 0.8629, 0.9988, 0.7706], ["O", 0.7883, 0.6147, 0.9305], ["O", 0.735, 0.0515, 0.5537], ["O", 0.201, 0.4672, 0.8472], ["O", 0.8692, 0.2254, 0.8075], ["O", 0.4648, 0.6963, 0.9281], ["O", 0.0338, 0.6085, 0.617], ["O", 0.9559, 0.0911, 0.6615], ["O", 0.6605, 0.1532, 0.9767], ["O", 0.5998, 0.83, 0.9615], ["O", 0.8071, 0.0502, 0.9277], ["Hf", 0.648, 0.4286, 0.8759], ["O", 0.9485, 0.9573, 0.8481], ["Ti", 0.8761, 0.0726, 0.7147], ["Ti", 0.1566, 0.1437, 0.5522], ["O", 0.3756, 0.5013, 0.7388], ["Ti", 0.2439, 0.1204, 0.8078], ["O", 0.3646, 0.4418, 0.4945], ["O", 0.0973, 0.1752, 0.9793], ["O", 0.9128, 0.3938, 0.5967], ["O", 0.147, 0.5517, 0.4875], ["Ti", 0.2531, 0.4242, 0.7149], ["Hf", 0.8686, 0.5713, 0.6169], ["O", 0.4966, 0.0083, 0.9135], ["Ti", 0.5937, 0.7168, 0.7314], ["Ti", 0.3138, 0.3612, 0.8323], ["O", 0.0407, 0.0028, 0.9231], ["O", 0.5147, 0.0367, 0.716], ["Ti", 0.8042, 0.5428, 0.7281], ["O", 0.0145, 0.653, 0.9482], ["O", 0.34, 0.0228, 0.8425], ["O", 0.9431, 0.5727, 0.7553], ["O", 0.3307, 0.8943, 0.5656], ["O", 0.4335, 0.1474, 0.6583], ["O", 0.2734, 0.7166, 0.6222], ["O", 0.0145, 0.6362, 0.8398], ["Hf", 0.966, 0.3294, 0.7463], ["Ti", 0.8587, 0.4183, 0.5406], ["O", 0.0014, 0.4026, 0.808], ["Hf", 0.6994, 0.2307, 0.7797], ["O", 0.301, 0.1416, 0.5698], ["Ti", 0.184, 0.5836, 0.6204], ["Hf", 0.4977, 0.9764, 0.7806], ["O", 0.6043, 0.7588, 0.6703], ["O", 0.3721, 0.1056, 0.7664]]}, "structure_after_r2scan": {"lattice_angstrom": [[11.782, 0.0, 0.0], [0.0, 11.782, 0.0], [0.0, 0.0, 31.391]], "sites_fractional": [["Ga", 0.0153, 0.0105, 0.4651], ["In", 0.2248, 0.2265, 0.4628], ["Ga", 0.0188, 0.4907, 0.4591], ["In", 0.2094, 0.7198, 0.4799], ["Ga", 0.5314, 0.0094, 0.4701], ["In", 0.7196, 0.234, 0.4708], ["Ga", 0.5037, 0.5157, 0.4821], ["In", 0.7378, 0.7405, 0.4662], ["As", 0.1242, 0.3679, 0.4123], ["As", 0.3879, 0.118, 0.4256], ["As", 0.118, 0.866, 0.4243], ["As", 0.3866, 0.6427, 0.4314], ["As", 0.6044, 0.3833, 0.4272], ["As", 0.8862, 0.1377, 0.4252], ["As", 0.6228, 0.8788, 0.4195], ["As", 0.8912, 0.6268, 0.4237], ["Ga", 0.9961, 0.2479, 0.3726], ["In", 0.2518, 0.9974, 0.3768], ["Ga", 0.0004, 0.7511, 0.3748], ["In", 0.2661, 0.5137, 0.3774], ["Ga", 0.4988, 0.2528, 0.378], ["In", 0.7593, 0.0077, 0.3755], ["Ga", 0.4977, 0.7525, 0.3768], ["In", 0.7473, 0.4971, 0.3782], ["As", 0.1151, 0.125, 0.3284], ["As", 0.385, 0.375, 0.3284], ["As", 0.1151, 0.625, 0.3284], ["As", 0.385, 0.875, 0.3284], ["As", 0.6151, 0.125, 0.3284], ["As", 0.885, 0.375, 0.3284], ["As", 0.6151, 0.625, 0.3284], ["As", 0.885, 0.875, 0.3284], ["Ga", 0.0, 0.0, 0.2815], ["In", 0.25, 0.25, 0.2815], ["Ga", 0.0, 0.5, 0.2815], ["In", 0.25, 0.75, 0.2815], ["Ga", 0.5, 0.0, 0.2815], ["In", 0.75, 0.25, 0.2815], ["Ga", 0.5, 0.5, 0.2815], ["In", 0.75, 0.75, 0.2815], ["As", 0.1151, 0.375, 0.2346], ["As", 0.385, 0.125, 0.2346], ["As", 0.1151, 0.875, 0.2346], ["As", 0.385, 0.625, 0.2346], ["As", 0.6151, 0.375, 0.2346], ["As", 0.885, 0.125, 0.2346], ["As", 0.6151, 0.875, 0.2346], ["As", 0.885, 0.625, 0.2346], ["Ga", 0.0, 0.25, 0.1877], ["In", 0.25, 0.0, 0.1877], ["Ga", 0.0, 0.75, 0.1877], ["In", 0.25, 0.5, 0.1877], ["Ga", 0.5, 0.25, 0.1877], ["In", 0.75, 0.0, 0.1877], ["Ga", 0.5, 0.75, 0.1877], ["In", 0.75, 0.5, 0.1877], ["As", 0.1151, 0.125, 0.1407], ["As", 0.385, 0.375, 0.1407], ["As", 0.1151, 0.625, 0.1407], ["As", 0.385, 0.875, 0.1407], ["As", 0.6151, 0.125, 0.1407], ["As", 0.885, 0.375, 0.1407], ["As", 0.6151, 0.625, 0.1407], ["As", 0.885, 0.875, 0.1407], ["Ga", 0.0031, 0.9935, 0.0926], ["In", 0.2506, 0.2546, 0.0912], ["Ga", 0.9991, 0.5044, 0.0937], ["In", 0.2439, 0.7572, 0.0913], ["Ga", 0.4969, 0.0015, 0.0951], ["In", 0.7498, 0.2473, 0.0926], ["Ga", 0.5009, 0.494, 0.0927], ["In", 0.7605, 0.7403, 0.0951], ["As", 0.1155, 0.3908, 0.0452], ["As", 0.3843, 0.1197, 0.0453], ["As", 0.1042, 0.8681, 0.0387], ["As", 0.3914, 0.6331, 0.048], ["As", 0.6098, 0.3652, 0.045], ["As", 0.8819, 0.1102, 0.0487], ["As", 0.6331, 0.8851, 0.0543], ["As", 0.875, 0.6075, 0.0434], ["Ga", 0.9912, 0.2523, 0.0098], ["In", 0.2415, 0.0062, 0.9963], ["Ga", 0.9679, 0.7398, 0.9938], ["In", 0.2634, 0.5129, 0.9985], ["Ga", 0.5297, 0.2087, 0.999], ["In", 0.7543, 0.9808, 0.9937], ["Ga", 0.552, 0.7312, 0.0144], ["In", 0.7478, 0.4722, 0.9919], ["Ti", 0.6222, 0.7366, 0.8382], ["Hf", 0.9812, 0.0672, 0.8076], ["O", 0.121, 0.101, 0.495], ["O", 0.3297, 0.8356, 0.9003], ["O", 0.923, 0.7621, 0.8893], ["O", 0.9682, 0.304, 0.6799], ["O", 0.6064, 0.0828, 0.7977], ["Ti", 0.3717, 0.3235, 0.9304], ["O", 0.8045, 0.3677, 0.749], ["O", 0.1134, 0.8824, 0.6366], ["O", 0.7834, 0.1907, 0.6197], ["O", 0.5852, 0.5902, 0.8744], ["Ti", 0.4895, 0.8943, 0.5704], ["O", 0.9975, 0.4518, 0.8992], ["O", 0.8427, 0.5049, 0.6765], ["Ti", 0.908, 0.9234, 0.9129], ["Hf", 0.7769, 0.2195, 0.938], ["O", 0.5401, 0.2735, 0.7424], ["O", 0.2672, 0.5436, 0.9245], ["Ti", 0.679, 0.1357, 0.584], ["Ti", 0.2319, 0.4447, 0.5221], ["Hf", 0.6599, 0.636, 0.5576], ["O", 0.2485, 0.254, 0.7942], ["O", 0.4591, 0.5458, 0.6366], ["O", 0.7519, 0.7556, 0.8081], ["Ti", 0.4323, 0.1714, 0.7209], ["Hf", 0.4428, 0.7055, 0.6484], ["O", 0.5293, 0.5128, 0.5456], ["O", 0.3875, 0.3339, 0.61], ["O", 0.9663, 0.7812, 0.78], ["O", 0.9222, 0.9302, 0.5008], ["Hf", 0.8969, 0.3352, 0.8568], ["Ti", 0.2037, 0.8396, 0.5866], ["Ti", 0.8319, 0.913, 0.5447], ["O", 0.5957, 0.132, 0.4923], ["O", 0.4422, 0.8855, 0.6438], ["O", 0.1299, 0.9862, 0.5688], ["O", 0.7366, 0.2613, 0.8768], ["Ti", 0.9224, 0.6064, 0.9049], ["O", 0.356, 0.3704, 0.9826], ["Ti", 0.7457, 0.8087, 0.6631], ["O", 0.1888, 0.294, 0.5252], ["O", 0.6386, 0.5247, 0.7317], ["O", 0.3547, 0.6648, 0.8434], ["O", 0.6819, 0.7785, 0.8897], ["Hf", 0.0965, 0.145, 0.9157], ["O", 0.7685, 0.6967, 0.7249], ["Ti", 0.0054, 0.7813, 0.837], ["O", 0.5397, 0.7451, 0.5861], ["O", 0.3161, 0.2668, 0.7078], ["O", 0.2607, 0.0734, 0.9303], ["O", 0.8378, 0.8903, 0.7019], ["O", 0.6058, 0.8374, 0.7527], ["O", 0.8018, 0.7154, 0.6224], ["Ti", 0.4261, 0.1937, 0.6026], ["Ti", 0.9324, 0.2391, 0.6316], ["O", 0.2375, 0.5061, 0.5741], ["O", 0.6814, 0.5161, 0.6069], ["O", 0.1336, 0.018, 0.7812], ["Ti", 0.3057, 0.8327, 0.8449], ["Ti", 0.4083, 0.5847, 0.8903], ["O", 0.7523, 0.302, 0.5311], ["O", 0.2199, 0.4869, 0.6669], ["O", 0.956, 0.3966, 0.4987], ["Ti", 0.8284, 0.8194, 0.7617], ["O", 0.9446, 0.2241, 0.904], ["O", 0.7463, 0.7837, 0.5332], ["O", 0.982, 0.1482, 0.7456], ["O", 0.3551, 0.8282, 0.7842], ["O", 0.4602, 0.4298, 0.9008], ["O", 0.047, 0.1705, 0.5958], ["O", 0.5271, 0.6289, 0.7867], ["O", 0.7992, 0.4731, 0.863], ["O", 0.1542, 0.8161, 0.8423], ["O", 0.5735, 0.2584, 0.586], ["Ti", 0.3857, 0.0819, 0.8969], ["Hf", 0.353, 0.6588, 0.7728], ["Ti", 0.5333, 0.995, 0.6589], ["O", 0.4577, 0.2019, 0.9434], ["Ti", 0.0653, 0.5317, 0.7927], ["O", 0.7546, 0.1421, 0.7239], ["O", 0.3744, 0.8837, 0.9851], ["O", 0.1123, 0.1342, 0.848], ["O", 0.6308, 0.3589, 0.8121], ["Hf", 0.532, 0.4332, 0.5996], ["O", 0.5133, 0.9115, 0.5159], ["O", 0.8675, 0.315, 0.9798], ["O", 0.3736, 0.2246, 0.8686], ["O", 0.6771, 0.374, 0.9392], ["O", 0.8259, 0.5564, 0.551], ["O", 0.8777, 0.8501, 0.9677], ["O", 0.4322, 0.6957, 0.714], ["Ti", 0.6393, 0.6745, 0.9298], ["Ti", 0.1515, 0.4604, 0.8974], ["O", 0.5263, 0.8532, 0.8336], ["O", 0.2069, 0.3184, 0.9099], ["O", 0.626, 0.6122, 0.9867], ["O", 0.9096, 0.9188, 0.5941], ["O", 0.6291, 0.6205, 0.4931], ["O", 0.189, 0.6127, 0.775], ["O", 0.5379, 0.0444, 0.5935], ["Ti", 0.4491, 0.8546, 0.9391], ["O", 0.6794, 0.944, 0.6432], ["Hf", 0.527, 0.4371, 0.7683], ["O", 0.4143, 0.4286, 0.8182], ["O", 0.1221, 0.4036, 0.7434], ["O", 0.1634, 0.7563, 0.5426], ["Ti", 0.0274, 0.9936, 0.618], ["O", 0.8627, 0.9788, 0.7711], ["O", 0.786, 0.5987, 0.9332], ["O", 0.7494, 0.0451, 0.5468], ["O", 0.1928, 0.4573, 0.8428], ["O", 0.8589, 0.2017, 0.8112], ["O", 0.4616, 0.6789, 0.9295], ["O", 0.0357, 0.596, 0.6183], ["O", 0.9495, 0.0784, 0.6617], ["O", 0.6646, 0.1446, 0.9798], ["O", 0.5942, 0.8118, 0.9626], ["O", 0.8089, 0.0385, 0.9299], ["Hf", 0.6458, 0.4127, 0.8772], ["O", 0.9448, 0.9395, 0.8495], ["Ti", 0.8723, 0.0528, 0.7153], ["Ti", 0.1582, 0.1383, 0.5538], ["O", 0.3729, 0.4861, 0.7409], ["Ti", 0.2403, 0.0955, 0.8061], ["O", 0.3632, 0.4402, 0.4953], ["O", 0.0969, 0.1747, 0.9776], ["O", 0.9121, 0.3806, 0.5979], ["O", 0.1437, 0.5507, 0.4894], ["Ti", 0.2555, 0.4091, 0.7147], ["Hf", 0.8703, 0.557, 0.6181], ["O", 0.4952, 0.9921, 0.9149], ["Ti", 0.5958, 0.694, 0.7326], ["Ti", 0.3036, 0.3377, 0.8352], ["O", 0.0395, 0.9874, 0.9247], ["O", 0.5217, 0.0211, 0.7167], ["Ti", 0.8032, 0.5235, 0.7293], ["O", 0.0124, 0.6369, 0.9499], ["O", 0.3324, 0.004, 0.8439], ["O", 0.9444, 0.5446, 0.7564], ["O", 0.3393, 0.8926, 0.5695], ["O", 0.4497, 0.1408, 0.659], ["O", 0.2734, 0.7109, 0.6245], ["O", 0.0143, 0.6174, 0.8413], ["Hf", 0.9683, 0.3178, 0.7452], ["Ti", 0.8595, 0.4027, 0.5417], ["O", 0.9995, 0.379, 0.8086], ["Hf", 0.6982, 0.2124, 0.78], ["O", 0.3036, 0.138, 0.5717], ["Ti", 0.1869, 0.576, 0.6217], ["Hf", 0.501, 0.9566, 0.78], ["O", 0.6086, 0.7342, 0.6724], ["O", 0.372, 0.0841, 0.7661]]}, "definitions": "The barrier for holes is the channel's valence edge less the insulator's, and that for electrons is the insulator's conduction edge less the channel's. By our own rule, the glass's valence edge passes over one filled level for every 20 anions, which in oxides usually puts it 0.2 to 0.7 eV under the highest, and with nitrogen can put it further. Its conduction edge passes over up to as many empty levels that are spread over fewer than ten atoms.", "run_times": ["r²SCAN and HSE06 on the channel's crystal in our DFT code (8 atoms): 279 s on 16 vCPUs (AMD EPYC).", "melt, quench and vibrations of the glass with PET-MAD, 6 runs (102 atoms): 1,561 to 2,541 s each on 4 vCPUs (AMD EPYC).", "r²SCAN relaxation of the glass in our DFT code, 6 runs (102 atoms): 176 to 588 s each on 16 vCPUs (AMD EPYC).", "levels of the glass in our DFT code, once with HSE06 and twice with dielectric-dependent PBE0, 6 runs (102 atoms): 340 to 670 s each on 16 vCPUs (AMD EPYC).", "melt and quench of the insulator on the channel with PET-MAD, 10 runs (241 atoms): 1,043 to 1,632 s each on 16 vCPUs (AMD EPYC).", "r²SCAN relaxation of the stack in our DFT code, 10 runs (241 atoms): 284 to 987 s each on 16 vCPUs (AMD EPYC, Intel Xeon)."]}